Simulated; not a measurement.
{"formula": "LiMg(NH3)2(BH4)3", "space_group": "P6_3/m", "property": "refractive index and optical absorption", "method": {"name": "r²SCAN by independent particles, moved to HSE06's gap, without excitons, local fields, phonons or spin–orbit coupling", "program": "dft", "known_error": "In our tests on 54 crystals with direct gaps over 1.2 eV, it missed the refractive index measured below the gap by 3% on average, while Abbe numbers were about a quarter too high, and absorption near the edge was often only half the measured."}, "notes": ["The onsets share the error of HSE06's gap. In our tests on 19 crystals other than halides to which it gave over 6 eV, HSE06 missed the measured gap, mostly an edge of absorption, by 0.65 eV on average, and was usually too narrow.", "The remaining notes are on the crystal's structure and ground state.", "The gap in r²SCAN is typically 20 to 30% too narrow, by our tests."], "structure": {"cell": {"a": 7.776, "c": 7.846}, "sites": [["Li", "2b", 0, 0, 0], ["Mg", "2c", "1/3", "2/3", 0.25], ["B", "6h", 0.0566, 0.3061, 0.25], ["N", "4f", "1/3", "2/3", 0.5205], ["H", "6h", 0.0313, 0.4497, 0.25], ["H", "6h", 0.1247, 0.7675, 0.25], ["H", "12i", 0.0223, 0.7882, 0.6216], ["H", "12i", 0.2271, 0.6922, 0.5698]], "relaxed_in": "r²SCAN", "starting_structure": "a calculated one from the Alexandria database"}, "values": {"refractive_index_at_long_wavelengths": 1.55, "electronic_permittivity": 2.4, "refractive_index_at_589_nm": 1.57, "refractive_index_at_589_nm_by_polarisation": {"across c": 1.57, "along c": 1.55}, "birefringence_at_long_wavelengths": 0.021, "birefringence_at_589_nm": 0.022, "abbe_number": 53, "onset_of_direct_absorption_at_1_per_μm_eV": 8.09, "onset_above_band_gap_eV": 0.2, "onset_of_direct_absorption_at_10_per_μm_eV": 8.35, "direct_absorption_at_589_nm_per_μm": 0, "efficiency_of_an_ideal_solar_cell_0.5_μm_thick_by_direct_absorption_percent": 0.0}, "ground_state": {"method": "r²SCAN", "program": "dft", "energy_above_hull_meV_per_atom": 0, "magnetic_order": "none"}, "notes_on_the_results": {"notes": ["Every transition is moved up by 0.90 eV, which makes the least direct gap 7.89 eV, as in HSE06. That is also its band gap.", "The transition across r²SCAN's least direct gap, at Γ, is forbidden or nearly so: its Kane energy 2|p|²/m is under 0.01 eV. The first transition at that point whose mean Kane energy is 1 eV or more lies 0.18 eV higher.", "The polarisations' onsets lie close together: their spread, from where one reaches 1 per μm to where all do, is 0.08 eV.", "Up to 15 eV, the mean ε₂, smoothed by 0.1 eV, has peaks of 4.9 at 10.0 eV, 4.4 at 10.9 eV and 1.7 at 14.3 eV."]}, "run_times": {"this_property": ["HSE06 single point with band energies (50 atoms, 3×3×3 k-mesh, bands at 4 k-points): 39 s on 16 vCPUs (Intel Xeon).", "r²SCAN single point with independent-particle optics (50 atoms, 4×4×4 k-mesh, 171 bands, k·p interpolation between the k-points): 34 s on 16 vCPUs (Intel Xeon).", "r²SCAN single point with independent-particle optics (50 atoms, 4×4×4 k-mesh, 1 k-point for the optics, 86 empty bands): 12 s on 16 vCPUs (Intel Xeon).", "Together these used 23 vCPU-minutes."]}}